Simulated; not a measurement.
{"title": "Diffusion of Pd through orthorhombic MoN, by Mo vacancies", "series": ["Guests in orthorhombic MoN, on the Mo site", "Pd in conducting nitrides, on a metal's site"], "method": "Plane-wave PAW DFT in our DFT code, in a neutral periodic cell of the ideal crystal, of fixed size, at 0 K, with no zero-point energy or spin–orbit coupling. The learned potential PET-OMat-S 1.0 proposed starting structures, and gives none of the values. r²SCAN relaxed them with quicker settings: a 2×2×2 k-mesh, a smearing of 0.2 eV, coarser grids, larger cores for a host's late metals, and plane waves that fade out around 390 eV. r²SCAN's energies are single points at those structures, on a 7×7×6 mesh (interpolated from a coarser one) with that cutoff at 510 eV and a search for lower electronic and magnetic states, and are extrapolated from a smearing of 0.1 eV to none. PBEsol, RPBE and optB86b-vdW gave single points on the coarse mesh, with spin only where r²SCAN has moments and with those structures stretched to each one's own lattice, and take r²SCAN's correction for the mesh.", "search": "The potential found 20 forms and tried 97 paths between them. r²SCAN then made 18 relaxations, screened the saddles that could matter by single points, and made 19 climbing-image elastic bands, from bent starts. No saddle's vibrations were calculated. The search allows one vacancy, within 4.8 Å of the guest, and at most one host atom on a wrong site, so it leaves out clusters of vacancies. This is diffusion through the perfect lattice, while in a real film grain boundaries are often much faster.", "definitions": "The migration barrier is the highest saddle of the lowest path found on which the guest can travel without end, over the defect's lowest form. The pair has to travel as a whole, so the vacancy must also get round the guest, or leave it and come back. A binding energy is positive where the two attract. The activation energies are the highest saddle over the lone guest on its site, with and without the cost of making the vacancy, and hold at low temperature while few guests are paired. But where a vacancy costs less than the binding energy, most guests on these sites are paired in equilibrium, so the one with equilibrium vacancies counts from the pair, and equals the migration barrier. Clusters aren't allowed for. A guest that prefers another sort of site has to pay that difference too. A removed host atom goes to a reservoir at either of two limits. Each is where the host meets that pure element (body-centred cubic Mo; N₂ gas) or, if that comes first, where the other element's vacancies cost nothing. Each method has its own limits, which are named as in r²SCAN. These are outer bounds, which ignore antisites, the host's other compounds and any that the guest would form. A relaxation volume is by how much the defect would swell the crystal at a fixed shape (which the bulk modulus also assumes), and directions are on the conventional cell's three axes.", "known_errors": "Against measurements, the main method's activation energies with equilibrium vacancies, taken at a pure element's chemical potential or midway between the two and not at these records' narrower limits, were 51% off on average (2.25 eV, and at worst 101% too high, for Mo in MoSi₂) for 10 cases in TiC, ZrC, NbC, NiAl, MoSi₂, TiSi₂, CoSi₂ and TiN, and 9 were too high. That misses our mark for the values. The other functionals erred alike. The cell's size and the search's limits explain a part. The rest, which wasn't tested, is probably that real samples are off stoichiometry, and diffuse by clusters of defects or along boundaries. So diffusion in a real film may be many decades faster. The barrier wasn't checked apart from the other terms. In tests, a final mesh 1.6 times as dense moved 9 barriers by 0.01 eV on average (0.4% of their size, and 0.03 eV at most), and 21 vacancies' formation energies by 0.03 eV on average (1.4% of their size, and 0.13 eV at most). Cells of twice the size moved 14 barriers by 0.09 eV on average (3.0% of their size, and 0.39 eV at most), and 12 vacancies' formation energies by 0.07 eV on average (2.3% of their size, and 0.29 eV at most). VASP in our DFT code's place moved 7 barriers by 0.01 eV on average (0.3% of their size, and 0.02 eV at most), and 4 vacancies' formation energies by 0.01 eV on average (0.3% of their size, and 0.02 eV at most). The search can miss a lower path or form. Of 53 routes that a test searched again, twice as hard and with other potentials, 4 ended with a saddle or a resting form over 0.1 eV lower, and 2 with one that much higher, by up to 23% of the barrier. Binding energies are less sure in proportion. The denser mesh moved 7 of them by 0.03 eV on average (9% of their size, and 0.06 eV at most), and the larger cells moved 10 by 0.04 eV (10%, and 0.14 eV at most).", "doubts": ["Some of these results are doubtful; see the notes after them."], "host": {"name": "orthorhombic MoN", "structure": "MnP type, a distortion of the NiAs stacking, as a model of the hexagonal δ phase, which is unstable at 0 K in r²SCAN", "space_group": "Pnma (62)", "r²SCAN lattice constants, Å": [5.619, 2.854, 5.016], "r²SCAN bulk modulus, GPa": 355, "supercell": "96 sites, at least 10.24 Å from their images", "formation energy, eV per atom": {"r²SCAN": -0.51, "PBEsol": -0.61, "RPBE": -0.22, "optB86b-vdW": -0.59}, "r²SCAN mean Bader charges, e": {"Mo": 1.48, "N": -1.48}, "r²SCAN chemical potentials, in eV from the pure elements'": {"Mo-rich": {"Mo": 0.0, "N": -1.03}, "N-rich": {"Mo": -1.03, "N": 0.0}}}, "values": {"migration barrier, eV": {"r²SCAN": 2.62, "PBEsol": 2.95, "RPBE": 2.54, "optB86b-vdW": 2.81}, "vacancy's formation energy, eV": {"against pure Mo": {"r²SCAN": 1.04, "PBEsol": 1.07, "RPBE": 0.53, "optB86b-vdW": 1.07}, "Mo-rich": {"r²SCAN": 1.04, "PBEsol": 1.07, "RPBE": 0.53, "optB86b-vdW": 1.07}, "N-rich": {"r²SCAN": 0.01, "PBEsol": 0.0, "RPBE": 0.09, "optB86b-vdW": 0.0}}, "activation energy with equilibrium vacancies, eV": {"Mo-rich": {"r²SCAN": 3.23, "PBEsol": 3.78, "RPBE": 2.77, "optB86b-vdW": 3.62}, "N-rich": {"r²SCAN": 2.62, "PBEsol": 2.95, "RPBE": 2.54, "optB86b-vdW": 2.81}}, "binding energy of the lowest pair, eV": {"r²SCAN": 0.43, "PBEsol": 0.24, "RPBE": 0.3, "optB86b-vdW": 0.26}, "activation energy at a fixed concentration of vacancies, eV": {"r²SCAN": 2.19, "PBEsol": 2.71, "RPBE": 2.24, "optB86b-vdW": 2.54}, "r²SCAN binding energy of a pair 4.01 Å apart, partly with the quicker settings, eV": 0.02, "the path's highest hop that moves the guest": {"in which": "the guest moves 2.52 Å", "its top over the lowest pair, eV": {"r²SCAN": 0.95, "PBEsol": 0.79, "RPBE": 0.67, "optB86b-vdW": 0.77}}, "directions": "That barrier is for travel along [0 1 0] or any equivalent. A vacancy that goes further than 4.8 Å from the guest wasn't tried, and might open more directions at that barrier.", "migration barrier in all three dimensions (an upper bound), eV": {"r²SCAN": 2.98, "PBEsol": 3.05, "RPBE": 2.69, "optB86b-vdW": 2.93}, "agreement": "r²SCAN, PBEsol, RPBE and optB86b-vdW put the migration barrier from 2.54 to 2.95 eV, a spread of 16% of r²SCAN's value."}, "rates": {"about": "Each is log₁₀ of a rate in s⁻¹, as ν exp(−E/kT) with that functional's energy. ν is 4.2 THz, the frequency in a sine-shaped well of the limiting hop's r²SCAN height, length and mass. That leaves out the entropy and the number of equivalent hops, which can add two or more decades, and an error of 0.1 eV is 0.75 decades at 400 °C.", "one pair's passages over the highest saddle": {"100 °C": {"r²SCAN": -22.8, "PBEsol": -27.2, "RPBE": -21.7, "optB86b-vdW": -25.3}, "400 °C": {"r²SCAN": -7.0, "PBEsol": -9.5, "RPBE": -6.4, "optB86b-vdW": -8.4}, "800 °C": {"r²SCAN": 0.3, "PBEsol": -1.2, "RPBE": 0.7, "optB86b-vdW": -0.6}}}, "the lowest form, in r²SCAN": {"form": "The guest is on a site of Mo, 0.44 Å from its centre. Empty site: Mo (2.4 Å from the guest).", "guest's nearest atoms' distances, Å": {"N": [2.05, 2.09, 2.09, 2.61, 2.61, 2.63]}, "guest's Bader charge, e": 0.51, "guest's Bader volume, Å³": 13.7, "guest's moment, μB": 0.0, "relaxation volume, Å³": -2.3, "atoms around the guest (x y z from it, Å)": "N 0.99 0.00 1.80; N 0.93 -1.55 -1.06; N 0.95 1.54 -1.06; N -2.01 1.49 0.76; N -2.01 -1.49 0.77; N -1.84 0.00 -1.88; Mo -0.44 1.50 2.24; Mo -0.44 -1.51 2.23; Mo -0.44 -2.88 -0.01; Mo -0.44 2.88 -0.01; Mo -0.41 1.48 -2.74; Mo -0.42 -1.48 -2.76; Mo -3.23 0.00 -0.29; N 1.09 2.85 1.49; N 1.09 -2.85 1.49"}, "the highest saddle, in r²SCAN": {"on a hop in which": "an atom of Mo moves 2.69 Å", "that atom's nearest atoms' distances, Å": {"N": [1.92, 2.04, 2.05, 2.43], "Mo": [2.45]}, "guest's nearest atoms' distances, Å": {"N": [2.14, 2.15, 2.35, 2.38, 2.45, 2.46], "Mo": [2.59, 2.69, 2.76]}, "guest's Bader charge, e": 0.41, "guest's Bader volume, Å³": 13.3, "guest's moment, μB": 0.02, "relaxation volume, Å³": 1.7, "atoms around the guest (x y z from it, Å)": "N 1.43 -0.12 1.59; N 1.23 1.38 -1.10; N 1.31 -1.65 -1.03; N -1.63 -1.57 0.73; N -1.99 1.27 0.65; N -1.53 -0.15 -1.93; Mo -0.48 2.04 1.53; Mo 2.67 -0.09 -0.31; Mo -0.10 -1.62 2.23; Mo -2.93 -0.24 -0.33; Mo -0.13 -3.03 -0.03; Mo -0.11 1.37 -2.76; Mo -0.11 -1.62 -2.77; N 1.42 2.79 1.50; N -1.44 -0.10 3.19"}, "path": {"about": "Energies here are r²SCAN's with the quicker settings, over form A, which is the lowest with the final ones. These hops can be repeated without end, and each round advances the guest by 1.43 Å along [0 1 0] on average.", "forms": {"A": {"energy, eV": 0.0, "form": "The guest is on a site of Mo, 0.44 Å from its centre. Empty site: Mo (2.4 Å from the guest)."}, "B": {"energy, eV": 0.18, "form": "The guest is on a site of Mo, 0.24 Å from its centre. Empty site: Mo (2.4 Å from the guest)."}, "C": {"energy, eV": 0.42, "form": "The guest is on a site of Mo, 0.17 Å from its centre. Empty site: Mo (2.7 Å from the guest)."}}, "hops": [{"from": "B", "to": "C", "in which": "an atom of Mo moves 2.69 Å", "top, eV": 2.75}, {"from": "C", "to": "C", "in which": "the guest moves 2.52 Å", "top, eV": 0.91}, {"from": "C", "to": "B", "in which": "an atom of Mo moves 2.69 Å", "top, eV": 2.75}, {"from": "B", "to": "B", "in which": "the guest moves 2.18 Å", "top, eV": 0.28}]}, "notes_on_the_results": {"doubts": ["With the quicker settings the perfect supercell distorts by itself, and gains 0.07 eV. Its defects may distort it differently, so their energies are uncertain by about that much.", "The final run for the highest saddle fell 0.17 eV into another electronic or magnetic state, and the atoms weren't relaxed again.", "The final run for another saddle fell 0.08 eV into another electronic or magnetic state, and the atoms weren't relaxed again."]}, "run_times": ["r²SCAN relaxation of the perfect supercell, in our DFT code (96 atoms): 48 s on 16 vCPUs (AMD EPYC).", "r²SCAN single points at the full cutoff, on the fine mesh with a search for lower electronic states, and on the coarse mesh, in our DFT code, 2 runs (95 to 96 atoms): 509 to 607 s each on 16 vCPUs (AMD EPYC).", "single points in PBEsol, RPBE, optB86b-vdW, in our DFT code, 2 runs (95 to 96 atoms): 63 to 98 s each on 8 vCPUs (AMD EPYC).", "relaxations of a reference crystal or molecule in each functional, in our DFT code, 8 runs (1 to 8 atoms): 6 to 66 s each on 8 vCPUs (AMD EPYC, Intel Xeon).", "a search for forms and paths with the learned potential PET-OMat-S 1.0, which only proposes structures (95 atoms): 1,132 s on 8 vCPUs (AMD EPYC).", "a stretch of the search for the lowest path, which is many r²SCAN relaxations and elastic bands, in our DFT code (95 atoms): 348 s on one H100.", "r²SCAN single points at the full cutoff, on the fine mesh with a search for lower electronic states, and on the coarse mesh, in our DFT code, 11 runs (95 to 96 atoms): 33 to 56 s each on one H100.", "single points in PBEsol, RPBE, optB86b-vdW, in our DFT code, 2 runs (95 to 96 atoms): 11 to 230 s each on one H100.", "a search for single sites' forms with the learned potential PET-OMat-S 1.0, which only proposes structures, 2 runs (95 to 96 atoms): 74 to 493 s each on 4 vCPUs (AMD EPYC).", "r²SCAN relaxations of one site, in our DFT code, 2 runs (95 to 96 atoms): 68 to 114 s each on 8 vCPUs (AMD EPYC, AMD EPYC 9755)."]}